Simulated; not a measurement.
{"material": "amorphous SiO₂/largely crystalline HfO₂ with an oxide layer of 75% Nb and 25% Sn", "family": "dipole layers between amorphous silica and largely crystalline hafnia", "design": {"dopant": "Nb", "codopant": "Sn", "share": 25}, "added_cations_1e14_per_cm2": {"Nb": 5.44, "Sn": 1.81}, "method": "Learned potentials made this structure. NEP89 quenched the two films, and PET-MAD relaxed them, and then, with every mass set to 25 u, melted the middle of the stack at 5000 K, held it at 3200 K for 4.5 ps, cooled it to 1400 K in 9 ps and then to 100 K, and relaxed it. r²SCAN at 500 eV (PAW, Γ point, dipole correction) then relaxed it for up to 12 steps, towards 0.12 eV/Å. Atoms tagged 0 stayed where the potentials put them, and those tagged 2 moved as one body. The undoped stacks' and crystalline oxides' values were calculated beforehand in the DFT code, with the same PAW files. A threshold shift is the vacuum step of a blank, which is the same stack with a layer of HfO₂, less this stack's.", "check_against_measurements": "This method missed its check: for six elements, differences between mean shifts were 0.32 V off, where 0.25 was allowed and predicting no change gives 0.44. That supports a large change's direction, and not its size. The other quantities are unchecked. No measured shift was compared for Nb. No measured shift was compared for Sn.", "limits": "There is no silicon channel, gate metal or fixed charge, and the layer was put at the interface by hand. The potentials have no explicit long-range electrostatics. PET-MAD's energies favour large dipoles more than r²SCAN's do, so it probably exaggerates differences between layers. The slab's free faces can set its gap. The melt's height is fixed by an assumed volume for each oxide, which the added thickness mostly repeats.", "note": "This is one small glass. Its step scatters from glass to glass by 0.6 to 1.2 V, depending on the layer, so only the mean of many is a prediction. A state's shares are as the DFT code divides it among the atoms, and another division would give other shares.", "zero_of_the_shifts": "The blank only adds HfO₂ to HfO₂, which should shift nothing, yet its vacuum step lies 0.26 ± 0.05 V from that of the stack with no layer, for an unknown cause. So the zero of these shifts is unsure by about that much, and those from the blank were mostly more negative than the measured ones. This layer's mean shift is negative from the blank and positive from the stack with no layer, so the calculation doesn't show which way it moves a threshold.", "threshold_shift_of_all_cells_V": {"mean": -0.261, "standard_error": 0.077, "cells": 123, "mean_from_the_stack_with_no_layer": 0.012}, "r2SCAN": {"vacuum_step_hafnia_less_silica_eV": -0.852, "slab_gap_eV": 2.911, "highest_filled_state_shares": {"O": 0.95, "Si": 0.0, "Hf": 0.05, "Nb": 0.0, "Sn": 0.0}, "lowest_empty_state_shares": {"O": 0.37, "Si": 0.02, "Hf": 0.01, "Nb": 0.52, "Sn": 0.08}, "threshold_shift_V": -0.829, "largest_force_left_eV_per_angstrom": 0.092, "dopants": {"Nb": {"effective_coordination_number": 4.8, "oxygen_bond_angstrom": 1.93, "share_of_its_oxygens_on_Si": 0.28, "share_of_its_oxygens_on_Hf": 0.62}, "Sn": {"effective_coordination_number": 4.5, "oxygen_bond_angstrom": 1.981, "share_of_its_oxygens_on_Si": 0.33, "share_of_its_oxygens_on_Hf": 0.56}}, "Si_O_Si_bridges": 42, "oxygens_on_one_Si": 12, "O_O_bonds": 0}, "structure_from_the_learned_potentials": {"cell_angstrom": [10.5, 10.5, 30.0], "elements": "O O Si O O Si O Si Si O O O Si O O O O O O O O O O Si O O O O O Si Si O Si Si O O O O Si O O O O Si Si O Si Si Si O O Si Si O Si O O O Si O O O Si O Si O O Si O O O Si O O Hf O O O Hf O Hf O O O O O O Hf O O Hf O O O O O Hf O Hf O Hf O Hf O Hf Hf O Hf Hf Hf O Hf O O Hf O O Hf O Hf O Hf O O O O O O O O Hf Hf O Hf O O O O Hf O Hf O O O O O Nb Nb O O Nb Sn O O Nb O Sn Nb O O O O O Nb O O O O O O O", "tags": "101110010000011110111100011001100101111000100010100000101101001000011010121221211211122112111121122211222212222121212122112212211112111222211212111111111111111111111111111", "positions_angstrom": [[7.108, 8.269, 11.654], [4.267, 9.809, 8.906], [2.507, 2.678, 10.498], [3.766, 6.165, 10.659], [6.886, 1.518, 11.475], [1.011, 0.326, 6.859], [6.202, 9.382, 6.986], [8.326, 1.275, 10.711], [4.406, 6.244, 7.328], [1.91, 1.123, 5.758], [3.037, 5.492, 7.719], [6.726, 3.792, 5.298], [10.164, 8.204, 6.746], [1.199, 6.528, 10.008], [9.495, 1.761, 11.693], [2.92, 9.614, 17.268], [3.833, 3.485, 10.961], [7.624, 4.59, 7.716], [7.136, 1.167, 16.707], [7.95, 8.824, 14.114], [7.19, 1.713, 14.117], [2.73, 1.067, 10.194], [8.337, 10.475, 7.977], [10.288, 6.881, 9.288], [7.386, 8.302, 9.025], [1.829, 3.683, 9.41], [8.554, 10.145, 10.57], [5.408, 3.419, 7.58], [9.9, 5.67, 8.282], [5.894, 5.852, 13.807], [6.654, 8.715, 13.14], [10.489, 1.35, 7.565], [3.357, 1.663, 6.284], [2.431, 7.135, 10.88], [8.288, 2.269, 6.645], [1.472, 2.67, 11.735], [2.505, 8.752, 10.421], [9.824, 3.206, 13.882], [8.119, 8.562, 10.443], [9.252, 4.658, 5.794], [2.946, 2.609, 7.565], [0.332, 9.541, 6.133], [5.776, 7.482, 13.72], [2.288, 4.052, 7.894], [7.985, 3.82, 6.326], [8.599, 2.178, 9.28], [4.74, 4.838, 10.997], [4.647, 9.438, 7.365], [2.778, 10.092, 9.463], [0.233, 6.815, 6.111], [1.908, 10.267, 8.083], [6.268, 4.406, 8.569], [8.918, 1.454, 7.883], [4.84, 5.424, 5.962], [6.957, 2.35, 15.61], [10.433, 8.205, 8.361], [3.069, 3.682, 16.23], [6.078, 4.234, 10.162], [7.622, 9.087, 7.64], [9.278, 7.403, 10.473], [4.16, 0.255, 6.512], [5.475, 5.844, 8.536], [6.135, 1.275, 12.937], [4.175, 7.852, 7.118], [10.364, 5.351, 6.75], [8.543, 8.26, 6.587], [1.026, 4.237, 6.893], [1.7, 5.986, 13.711], [5.416, 5.164, 12.418], [4.233, 2.712, 5.368], [5.887, 10.151, 13.083], [5.255, 3.833, 5.983], [8.146, 8.487, 20.628], [6.702, 0.801, 24.641], [2.45, 3.085, 20.959], [6.706, 4.3, 24.651], [1.451, 0.799, 24.642], [6.64, 5.366, 16.998], [2.747, 9.541, 24.273], [9.614, 9.234, 18.411], [4.695, 5.809, 20.056], [9.472, 2.548, 22.882], [6.067, 0.848, 20.799], [0.027, 5.838, 13.852], [5.225, 4.048, 21.058], [9.144, 7.8, 24.694], [6.75, 6.047, 22.69], [6.299, 9.347, 20.404], [8.45, 4.315, 21.144], [6.747, 9.55, 22.684], [0.814, 9.718, 17.329], [8.546, 0.829, 19.458], [4.266, 9.542, 19.438], [0.117, 7.67, 21.016], [6.752, 2.557, 22.688], [4.381, 6.704, 18.07], [0.722, 6.351, 16.58], [1.499, 6.045, 22.69], [2.749, 2.544, 24.275], [6.703, 7.802, 24.643], [1.083, 3.205, 17.416], [1.903, 2.525, 19.165], [7.999, 9.547, 24.268], [4.219, 9.543, 22.882], [0.085, 0.798, 23.168], [8.0, 2.546, 24.272], [3.686, 1.593, 20.547], [8.0, 6.047, 24.275], [2.748, 6.042, 24.277], [0.084, 7.797, 23.169], [3.892, 7.794, 24.7], [1.111, 6.005, 20.08], [3.897, 4.293, 24.702], [10.351, 0.975, 21.099], [5.333, 7.795, 23.172], [2.534, 4.579, 13.461], [4.222, 6.045, 22.889], [3.031, 0.769, 18.747], [1.451, 7.794, 24.645], [0.088, 4.298, 23.172], [1.391, 5.171, 18.189], [10.066, 9.562, 20.365], [9.144, 0.795, 24.693], [9.471, 9.549, 22.876], [9.521, 0.112, 16.339], [3.892, 0.789, 24.695], [1.502, 2.554, 22.688], [1.391, 9.987, 19.366], [0.477, 4.079, 20.944], [1.452, 1.18, 17.175], [8.236, 6.32, 20.863], [5.338, 4.297, 23.176], [5.442, 2.937, 15.705], [9.288, 2.748, 20.345], [2.106, 2.076, 14.24], [4.224, 2.547, 22.888], [1.498, 9.546, 22.686], [9.147, 4.296, 24.696], [5.333, 0.795, 23.17], [9.478, 5.995, 19.293], [8.088, 4.835, 18.139], [1.455, 4.297, 24.65], [6.833, 5.852, 19.569], [9.472, 6.048, 22.886], [6.806, 9.408, 18.398], [7.257, 3.101, 19.149], [9.144, 4.816, 14.846], [0.328, 1.963, 13.022], [0.182, 0.134, 13.519], [4.846, 1.613, 18.304], [8.13, 0.037, 17.856], [4.839, 4.662, 16.809], [0.267, 8.358, 15.773], [4.767, 2.128, 13.224], [5.57, 2.466, 19.787], [2.865, 4.942, 20.591], [9.624, 9.517, 14.695], [3.303, 8.168, 18.548], [7.481, 5.422, 14.058], [2.121, 6.483, 15.19], [2.82, 7.248, 20.125], [9.768, 3.292, 18.442], [1.393, 7.694, 17.994], [3.512, 3.201, 14.372], [8.127, 3.454, 15.94], [5.432, 7.639, 21.016], [4.663, 4.165, 18.726], [4.794, 5.275, 14.856], [9.158, 5.948, 16.429], [2.04, 7.006, 12.472], [0.371, 4.31, 15.929]]}, "structure_after_r2SCAN": {"cell_angstrom": [10.5, 10.5, 30.0], "elements": "O O Si O O Si O Si Si O O O Si O O O O O O O O O O Si O O O O O Si Si O Si Si O O O O Si O O O O Si Si O Si Si Si O O Si Si O Si O O O Si O O O Si O Si O O Si O O O Si O O Hf O O O Hf O Hf O O O O O O Hf O O Hf O O O O O Hf O Hf O Hf O Hf O Hf Hf O Hf Hf Hf O Hf O O Hf O O Hf O Hf O Hf O O O O O O O O Hf Hf O Hf O O O O Hf O Hf O O O O O Nb Nb O O Nb Sn O O Nb O Sn Nb O O O O O Nb O O O O O O O", "tags": "101110010000011110111100011001100101111000100010100000101101001000011010121221211211122112111121122211222212222121212122112212211112111222211212111111111111111111111111111", "positions_angstrom": [[7.112, 8.296, 11.637], [4.267, 9.809, 8.906], [2.558, 2.696, 10.487], [3.787, 6.166, 10.605], [6.969, 1.528, 11.48], [1.011, 0.326, 6.859], [6.202, 9.382, 6.986], [8.397, 1.272, 10.717], [4.406, 6.244, 7.328], [1.91, 1.123, 5.758], [3.037, 5.492, 7.719], [6.726, 3.792, 5.298], [10.164, 8.204, 6.746], [1.211, 6.535, 9.99], [9.601, 1.743, 11.659], [3.146, 9.746, 17.176], [3.898, 3.496, 10.917], [7.624, 4.59, 7.716], [7.33, 1.26, 16.689], [8.1, 8.851, 14.03], [7.328, 1.751, 14.094], [2.744, 1.08, 10.182], [8.337, 10.475, 7.977], [10.288, 6.881, 9.288], [7.386, 8.302, 9.025], [1.846, 3.686, 9.409], [8.608, 10.138, 10.558], [5.408, 3.419, 7.58], [9.9, 5.67, 8.282], [6.011, 5.899, 13.763], [6.745, 8.755, 13.141], [10.489, 1.35, 7.565], [3.357, 1.663, 6.284], [2.462, 7.14, 10.838], [8.288, 2.269, 6.645], [1.559, 2.727, 11.744], [2.51, 8.758, 10.393], [9.942, 3.206, 13.876], [8.135, 8.57, 10.437], [9.252, 4.658, 5.794], [2.946, 2.609, 7.565], [0.332, 9.541, 6.133], [5.886, 7.528, 13.747], [2.288, 4.052, 7.894], [7.985, 3.82, 6.326], [8.599, 2.178, 9.28], [4.782, 4.867, 10.977], [4.647, 9.438, 7.365], [2.781, 10.102, 9.461], [0.233, 6.815, 6.111], [1.908, 10.267, 8.083], [6.268, 4.406, 8.569], [8.918, 1.454, 7.883], [4.84, 5.424, 5.962], [7.128, 2.415, 15.576], [10.433, 8.205, 8.361], [3.235, 3.739, 16.196], [6.127, 4.25, 10.159], [7.622, 9.087, 7.64], [9.282, 7.398, 10.469], [4.16, 0.255, 6.512], [5.475, 5.844, 8.536], [6.244, 1.308, 12.949], [4.175, 7.852, 7.118], [10.364, 5.351, 6.75], [8.543, 8.26, 6.587], [1.026, 4.237, 6.893], [1.814, 5.999, 13.651], [5.479, 5.247, 12.373], [4.233, 2.712, 5.368], [5.985, 10.191, 13.122], [5.255, 3.833, 5.983], [8.408, 8.642, 20.55], [7.001, 0.97, 24.541], [2.688, 3.245, 20.834], [7.004, 4.469, 24.551], [1.75, 0.968, 24.542], [6.83, 5.432, 16.925], [3.045, 9.71, 24.173], [9.864, 9.382, 18.348], [4.938, 5.971, 19.981], [9.771, 2.717, 22.782], [6.278, 1.002, 20.752], [0.15, 5.835, 13.728], [5.481, 4.209, 20.964], [9.442, 7.969, 24.594], [7.049, 6.216, 22.59], [6.55, 9.503, 20.327], [8.71, 4.492, 21.032], [7.046, 9.719, 22.584], [1.043, 9.819, 17.235], [8.751, 0.954, 19.404], [4.524, 9.68, 19.341], [0.384, 7.827, 20.916], [7.05, 2.726, 22.588], [4.619, 6.823, 17.991], [0.879, 6.443, 16.542], [1.798, 6.214, 22.59], [3.048, 2.713, 24.176], [7.002, 7.971, 24.543], [1.251, 3.306, 17.339], [2.148, 2.666, 19.049], [8.297, 9.716, 24.168], [4.518, 9.712, 22.782], [0.384, 0.967, 23.068], [8.298, 2.715, 24.172], [3.903, 1.727, 20.459], [8.298, 6.216, 24.175], [3.046, 6.211, 24.177], [0.383, 7.966, 23.069], [4.191, 7.963, 24.6], [1.367, 6.164, 19.971], [4.196, 4.462, 24.602], [10.642, 1.146, 20.997], [5.632, 7.964, 23.072], [2.683, 4.618, 13.404], [4.52, 6.214, 22.789], [3.258, 0.9, 18.66], [1.749, 7.963, 24.545], [0.387, 4.467, 23.072], [1.615, 5.271, 18.101], [10.334, 9.721, 20.294], [9.442, 0.964, 24.593], [9.769, 9.718, 22.776], [9.697, 0.189, 16.236], [4.19, 0.958, 24.595], [1.8, 2.723, 22.588], [1.643, 10.099, 19.272], [0.734, 4.242, 20.845], [1.624, 1.283, 17.098], [8.496, 6.499, 20.762], [5.637, 4.466, 23.076], [5.619, 3.007, 15.675], [9.516, 2.891, 20.295], [2.207, 2.13, 14.232], [4.522, 2.716, 22.788], [1.796, 9.714, 22.586], [9.446, 4.465, 24.596], [5.632, 0.964, 23.07], [9.728, 6.16, 19.179], [8.287, 4.963, 18.087], [1.753, 4.466, 24.55], [7.084, 6.002, 19.484], [9.77, 6.216, 22.786], [7.047, 9.49, 18.33], [7.475, 3.234, 19.08], [9.278, 4.88, 14.784], [0.429, 1.97, 13.004], [0.339, 0.125, 13.464], [5.069, 1.75, 18.22], [8.356, 0.137, 17.806], [5.036, 4.725, 16.752], [0.433, 8.419, 15.716], [4.882, 2.169, 13.211], [5.792, 2.604, 19.708], [3.112, 5.102, 20.486], [9.761, 9.537, 14.64], [3.558, 8.309, 18.449], [7.594, 5.456, 13.98], [2.236, 6.523, 15.117], [3.084, 7.411, 20.038], [9.977, 3.424, 18.388], [1.638, 7.805, 17.908], [3.628, 3.24, 14.352], [8.298, 3.52, 15.882], [5.71, 7.79, 20.923], [4.865, 4.281, 18.67], [4.919, 5.322, 14.817], [9.312, 6.058, 16.328], [2.13, 7.038, 12.431], [0.511, 4.416, 15.866]]}, "run_times": ["melt and quench of 2 cells with the learned potential PET-MAD, 64 runs (171 atoms): 3,361 to 6,929 s each on 4 vCPUs (AMD EPYC, Intel Xeon).", "r²SCAN relaxation, 128 runs (171 atoms): 155 to 892 s each on 16 vCPUs (AMD EPYC, Intel Xeon).", "HSE06 single point, 4 runs (171 atoms): 633 to 824 s each on 16 vCPUs (AMD EPYC, Intel Xeon)."]}